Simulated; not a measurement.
{"formula": "FeTa3S6", "space_group": "P6_322", "property": "orbital make-up of the electronic states", "method": {"name": "r²SCAN, with Löwdin's projections of the states", "program": "our DFT code", "known_error": "In our tests on 61 crystals, our DFT code and VASP agreed within 0.05 eV on a centre and 1 point on a share nine times in ten, but another choice of orbitals often changes a share by 10 to 60% of itself, and typically moves a centre by 0.1 eV, or by 0.3 for an early metal's d and 0.7 for a metal's p."}, "notes": ["Our DFT code projects the states on free atoms' orbitals, made orthogonal by Löwdin's method, and our own script averages over energy, so counts and shares are approximate.", "A shell's centre is the mean energy of the middle 80% of its filled states, over all its element's atoms, and its marks are the means around their 10% and 90% points. Its count includes its share of the bonds, so a formally empty shell has one too.", "Energies are from the Fermi level, and states are counted down to −12 eV, or −17 for Ta 5d and S 3p. A shell may have gaps between its marks, so its centre is a mean and needn't be a level. Weight in a distant band can pull a mark far out, and the centre too.", "Densities of states are of both spins, and are converged to about 5%, except beside narrow peaks and in dips. Those at the Fermi level are averaged over about 0.1 eV, so beside a steep edge they take in its tail.", "The rest of the states lies in shells that aren't named, such as most elements' outer s, or in no orbital, as between the atoms. Most metals' empty p shells aren't projected on, so their neighbours' counts and shares take in part of that weight.", "These states are calculated without spin–orbit coupling, which would split Ta 5d.", "The remaining notes are on the crystal's structure and ground state.", "Without a U, r²SCAN can turn an insulating sulfide or selenide with moments into a metal, as r²SCAN did GaV₄S₈ in our tests, though most such metals had no gap in HSE06 either.", "r²SCAN can give a metal moments that are too large, or that the real one lacks, and can choose the wrong order."], "caution": "The crystal's structure or ground state is in some doubt; see the notes after the results.", "values": {"filled_shells": {"Fe 3d": {"electrons_per_atom": 6.4, "centre_eV": -2.98, "lower_mark_eV": -5.4, "upper_mark_eV": -0.4}, "Ta 5d": {"electrons_per_atom": 4.0, "centre_eV": null, "lower_mark_eV": null, "upper_mark_eV": -0.4}, "S 3p": {"electrons_per_atom": 4.5, "centre_eV": -4.14, "lower_mark_eV": -6.4, "upper_mark_eV": -2.0}}, "states_at_the_fermi_level_per_eV_per_atom": 0.32, "mean_states_per_eV_per_atom_in_ranges_from_the_fermi_level": {"−1.5 to 0 eV": 0.47, "−0.3 to 0 eV": 0.62, "0 to 0.3 eV": 0.21, "0 to 1.5 eV": 0.23}, "shares_at_the_fermi_level_percent": {"Ta 5d": 56, "Fe 3d": 23, "S 3p": 16, "the rest": 5}, "states_at_the_fermi_level_per_eV_per_atom_of_its_element": {"Fe 3d": 0.73, "Ta 5d": 0.6, "S 3p": 0.087}}, "structure": {"cell": {"a": 5.775, "c": 12.308}, "sites": [["Fe", "2c", "1/3", "2/3", 0.25], ["Ta", "2a", 0, 0, 0], ["Ta", "4f", "1/3", "2/3", 0.5018], ["S", "12i", 0, 0.3323, 0.3734]], "relaxed_in": "r²SCAN", "starting_structure": "a calculated one from the Materials Project"}, "ground_state": {"method": "r²SCAN", "program": "our DFT code", "energy_above_hull_meV_per_atom": 0, "magnetic_order": "ferromagnetic", "kind_of_order_is_decided_in_this_method": false}, "notes_on_the_results": {"notes": ["Part of Ta 5d lies far down, among the s bands, which pull its lower mark down to −9.9 eV, and can pull its centre too, which comes out at −3.38 eV, so neither is given as a value.", "Within 1.5 eV of the Fermi level the density of states, per eV and atom and averaged over about 0.1 eV, is highest (0.73) at −0.25 eV. It stays above half of that from −1.08 to −0.03 eV. Within 1.5 eV of the Fermi level it is lowest (0.068) at +0.55 eV.", "The remaining notes are on the crystal's structure and ground state.", "The magnetic order is undecided, since the lowest states are too close to rank with confidence.", "A distortion to a lower symmetry shifts atoms by up to 0.01 Å, which is averaged out in the structure that is given."]}, "run_times": {"this_property": ["Our DFT code, r²SCAN single point with density of states (20 atoms, 147 k-points, 1,014-point k-mesh for the density of states, spin-polarised): 3.6 min on 16 vCPUs (AMD EPYC)."]}}